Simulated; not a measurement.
{"formula": "KNa2CuBr4", "space_group": "Cmcm", "property": "effective masses", "method": {"name": "r²SCAN+rVV10 without spin–orbit coupling or phonons, as the bare bands' conductivity masses, averaged over each edge's carriers at 300 K", "program": "The DFT code and BoltzTraP2 26.3.1", "known_error": "We have no test on bands as narrow as its holes', whose masses depend strongly on the functional, and whose real carriers often hop as small polarons, while in our tests the electrons' masses of 12 semiconductors were 8% off HSE06's."}, "notes": ["A carrier's mass is the harmonic mean over directions.", "The distance to the next band is the least at one k-point, among the states within 0.1 eV of the edge.", "Values are capped at 50 mₑ. A heavier mass is only rough, and the interpolation's noise can make it far too light.", "The remaining notes are on the crystal's structure and ground state.", "r²SCAN binds monovalent Cu in halides too weakly against divalent Cu and the metal, by 0.3 to 0.5 eV for each Cu atom in our tests against measurement. So it makes the real CuCl, CuBr and CuI unstable, and halides with less Cu too stable.", "r²SCAN+rVV10 puts Cu's and Ag's filled d levels too high, so such a compound's gap is typically 1 to 2 eV too narrow, and can close."], "values": {"electron_mass_mₑ": 0.35, "electron_masses_by_direction_mₑ": {"along a": 0.3, "along c": 0.39, "along b": 0.39}, "electron_density_of_states_mass_mₑ": 0.35, "effective_density_of_conduction_states_at_300_K_per_cm3": 5.2e+18, "conduction_bottom_at": "Γ", "distance_to_the_next_conduction_band_eV": 0.65, "hole_mass_mₑ": 3.1, "hole_masses_by_direction_mₑ": {"along a": 1.1, "along c": 19, "along b": "over 50"}, "hole_density_of_states_mass_mₑ": 7.8, "effective_density_of_valence_states_at_300_K_per_cm3": 5.5e+20, "valence_top_at": "Γ", "distance_to_the_next_valence_band_eV": 0.0}, "structure": {"cell": {"a": 4.161, "b": 14.099, "c": 14.589}, "sites": [["K", "4c", 0, 0.1146, 0.25], ["Na", "8f", 0, 0.3707, 0.0542], ["Cu", "4c", 0, 0.8405, 0.25], ["Br", "4a", 0, 0, 0], ["Br", "4c", 0, 0.4352, 0.25], ["Br", "8f", 0, 0.2656, 0.6178]], "relaxed_in": "r²SCAN+rVV10", "starting_structure": "a calculated one from the Alexandria database"}, "ground_state": {"method": "r²SCAN+rVV10", "program": "dft", "energy_above_hull_meV_per_atom": 22, "magnetic_order": "none"}, "notes_on_the_results": {"notes": ["Holes, whose edge lies at Γ: 1.10 mₑ along a, 18.9 along c and 480 along b, with a harmonic mean of 3.11. Their density-of-states mass, with all bands and valleys, is 7.80 mₑ. At the edge's own wavevector, the next band lies 0.04 eV lower. Among the states within 0.1 eV of the edge, that vertical distance falls to zero."]}, "run_times": {"this_property": ["r²SCAN+rVV10 single point with band energies, 6 runs (16 atoms, 24 k-points): from 9 s (bands at 40 k-points) to 30 s (bands at 320 k-points) on 16 vCPUs (Intel Xeon), summing to 2.1 min.", "BoltzTraP2, band interpolation and Boltzmann transport (16 atoms, 8 bands, 307 irreducible k-points): 16 s on 4 vCPUs (AMD EPYC).", "Together these used 35 vCPU-minutes."]}}